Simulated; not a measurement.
{"formula": "NiSe", "space_group": "P6_3/mmc", "property": "lattice thermal conductivity", "of": {"temperature_K": 600}, "method": {"name": "the phonons' Boltzmann equation with three-phonon, four-phonon and isotope scattering but none by spins, and wave-like tunnelling between branches, on forces from r²SCAN", "program": "The DFT code, phono3py 4.13 and FourPhonon 1.3, with our own scripts for the force constants", "known_error": "In our test of r²SCAN near 300 K on 7 crystals with such strongly damped phonons, it was typically a factor of 1.4 from the measured value, and mostly too low. None of those was a metal or a magnet, or held hydrogen."}, "notes": ["The conductivity is a mean over directions, for the perfect lattice as it is at 0 K, whether or not that survives to this temperature.", "The force constants were fitted to the forces in 84 randomly displaced supercells, with Born charges found by perturbation theory with PBEsol+U, on the crystal as relaxed in that, with a U of 6.2 eV on Ni.", "The forces are those of the antiferromagnetic state that was calculated, at 0 K. Heat that the spins carry is left out, and so is their scattering of phonons. That scattering would lower the lattice's part, above all where the spins are disordered. In our test at 300 K, MnF₂, MnO and MnTe, and NiO and Fe₂O₃ with a U, came out at 0.7 to 1.4 times their measured conductivities, but Cr₂O₃ at 3.4 times.", "The strongest bonds set the cubic forces' share, which says little of a loosely held atom.", "The carriers' medians are weighted by the heat that each mode carries, and that of the free path needn't be the product of the other two. These medians follow whichever modes still carry the heat, so more scattering can raise them.", "Branches are counted from the lowest at each wavevector.", "The phonons' mesh has 3,179 wavevectors, and a listed mode's share of the heat is that of all its equivalent wavevectors together. The modes nearest Γ also stand for the longer waves that the mesh misses, so their shares, and those of the lowest frequencies, depend on the mesh. The four-phonon rates are sampled at random, so the lifetime and share of a mode that is scattered mostly that way can be far off.", "Tunnelling between branches is in the conductivity, and is left out of the shares of the heat and of the medians.", "The grains' walls are taken to scatter every phonon. The values by axis within one grain have the bulk crystal's tunnelling.", "The heat capacity and the diffusivity too are the vibrations' alone.", "Wavevectors q are in the reciprocal axes of the conventional cell.", "The remaining notes are on the crystal's structure and ground state.", "r²SCAN's large moments can open a gap in a chalcogenide or pnictide of Fe, Co or Ni that is really a metal, as FeSe is, though a real gap may also be over twice as wide.", "r²SCAN can choose the wrong magnetic order, or give one to a crystal that really has none."], "caution": "Some of these results are doubtful; see the notes after them.", "values": {"conductivity_W_per_m_K": 2.5, "conductivity_by_axis_W_per_m_K": {"a": 2.5, "b": 2.5, "c": 2.5}, "isotopically_pure_conductivity_W_per_m_K": 2.6, "conductivity_in_100_nm_grains_W_per_m_K": 2.3, "conductivity_by_axis_within_one_100_nm_grain_W_per_m_K": {"a": 2.3, "b": 2.3, "c": 2.2}, "frequency_below_which_heat_is_carried_in_100_nm_grains_cm-1": {"50%": 100, "90%": 163}, "percent_of_heat_by_the_lowest_three_branches_in_100_nm_grains": 65, "lattice_thermal_diffusivity_mm2_per_s": 1.0, "isochoric_heat_capacity_MJ_per_m3_K": 2.53, "heat_carriers": {"median_free_path_nm": 4.0, "median_speed_km_per_s": 2.2, "median_lifetime_ps": 1.8, "percent_of_heat_capacity_that_carries_half_the_heat": 5.7}, "frequency_below_which_heat_is_carried_cm-1": {"50%": 95, "90%": 160}, "percent_of_heat_by_frequency_cm-1": {"0 to 20": 4, "20 to 40": 12, "40 to 60": 9, "60 to 80": 13, "80 to 100": 15, "100 to 120": 13, "120 to 140": 13, "140 to 160": 10, "160 to 180": 7, "over 180": 3}, "percent_of_heat_by_branch": {"1": 17, "2": 20, "3": 32, "4": 7, "5": 10, "6": 4, "7 to 12": 11}, "modes_that_carry_the_most_heat": [{"branch": 3, "at": "q = (1/17, 0, 0)", "equivalent_wavevectors": 6, "frequency_cm-1": 29, "speed_km_per_s": 4.7, "lifetime_ps": 17, "percent_of_heat": 3.5}, {"branch": 3, "at": "q = (0, 0, 1/11)", "equivalent_wavevectors": 2, "frequency_cm-1": 24, "speed_km_per_s": 4.3, "lifetime_ps": 44, "percent_of_heat": 2.5}, {"branch": 1, "at": "q = (1/17, 0, 1/11)", "equivalent_wavevectors": 12, "frequency_cm-1": 19, "speed_km_per_s": 2.3, "lifetime_ps": 22, "percent_of_heat": 1.9}, {"branch": 3, "at": "q = (1/17, 0, 1/11)", "equivalent_wavevectors": 12, "frequency_cm-1": 37, "speed_km_per_s": 4.5, "lifetime_ps": 4.5, "percent_of_heat": 1.4}, {"branch": 2, "at": "q = (1/17, 0, 0)", "equivalent_wavevectors": 6, "frequency_cm-1": 16, "speed_km_per_s": 2.5, "lifetime_ps": 19, "percent_of_heat": 1.2}, {"branch": 3, "at": "q = (2/17, 1/17, 1/11)", "equivalent_wavevectors": 24, "frequency_cm-1": 78, "speed_km_per_s": 4.2, "lifetime_ps": 2.6, "percent_of_heat": 1.1}, {"branch": 3, "at": "q = (2/17, 1/17, 0)", "equivalent_wavevectors": 12, "frequency_cm-1": 74, "speed_km_per_s": 4.3, "lifetime_ps": 4.3, "percent_of_heat": 1.0}, {"branch": 3, "at": "q = (1/17, 1/17, 0)", "equivalent_wavevectors": 6, "frequency_cm-1": 50, "speed_km_per_s": 4.5, "lifetime_ps": 5.9, "percent_of_heat": 0.9}], "heat_capacity_weighted_anharmonic_linewidth_percent_of_frequency": 4.7, "that_linewidth_without_four_phonon_scattering_percent": 3.1, "cubic_forces_at_classical_thermal_displacements_percent_of_harmonic": 28, "four_phonon_percent_of_heat_carrying_phonons_scattering": 23, "tunnelling_percent_of_conductivity": 8}, "structure": {"cell": {"a": 3.681, "c": 5.502}, "sites": [["Ni", "2a", 0, 0, 0], ["Se", "2c", "1/3", "2/3", 0.25]], "relaxed_in": "r²SCAN", "starting_structure": "a measured one from the Crystallography Open Database"}, "ground_state": {"method": "r²SCAN", "program": "dft", "energy_above_hull_meV_per_atom": 0, "magnetic_order": "antiferromagnetic"}, "notes_on_the_results": {"notes": ["The conductivity would be 39% higher without four-phonon scattering, and unchanged in the relaxation-time approximation.", "Our own correction for the longest sound waves, which phono3py's mesh samples poorly, gives 5% of the conductivity.", "Tunnelling isn't calculated again for the mean values without four-phonon scattering, with one isotope of each element and in grains, but is held at 0.20 W/(m K).", "By the fitted force constants, the lowest optical mode at Γ is 121 cm⁻¹, moving the atoms mostly perpendicular to c, with 100% of its kinetic energy on Ni; and the lowest mode of the waves that double the cell, at A, is 72 cm⁻¹, moving the atoms mostly perpendicular to c, with 54% of its kinetic energy on Ni and 46% on Se.", "At 600 K its phonons are strongly damped. Heat then also shifts their frequencies, which is left out, and can change the value by a third or more.", "A separate calculation of its harmonic spectrum, by frozen waves, found no imaginary mode at its own wavevectors."]}, "run_times": {"this_property": ["Drawing of randomly displaced supercells: 1 s on 4 vCPUs (AMD EPYC).", "r²SCAN single point, 88 runs (spin-polarised): from 25 s (16 atoms, 4×4×4 k-mesh) to 7.4 min (32 atoms, 42 k-points) on 16 vCPUs (Intel Xeon), summing to 3.4 h.", "PBEsol+U single point, 14 runs (4 atoms, spin-polarised): from 4 s to 33 s (both of those: 144 k-points) on 4 vCPUs (Intel Xeon), summing to 2.7 min.", "PBEsol+U search for the lowest filling of the orbitals, 2 runs (4 atoms, 48 k-points, spin-polarised, light settings): 3 to 13 s each on 4 vCPUs (Intel Xeon).", "PBEsol+U relaxation (4 atoms, 384 k-points, spin-polarised, 5 steps): 6 s on 4 vCPUs (Intel Xeon).", "PBEsol+U single point with band energies, 3 runs (4 atoms, 700 k-points, spin-polarised): from 19 s (bands at 86 k-points) to 43 s (bands at 256 k-points) on 4 vCPUs (Intel Xeon), summing to 81 s.", "PBEsol+U DFPT permittivity and Born charges with their ground state (4 atoms, 486 k-points, 600-point k-mesh for the field's response in a reduced basis, 4,800-point k-mesh for the sum of the electric susceptibility, spin-polarised): 9.2 min on 16 vCPUs (Intel Xeon).", "phono3py and FourPhonon, phonon Boltzmann transport with three-phonon scattering and randomly sampled four-phonon processes, after a fit of force constants to given forces (4 atoms, 3,179 three-phonon q-points): 2.7 min on 16 vCPUs (Intel Xeon).", "Together these used 58 vCPU-hours."]}}